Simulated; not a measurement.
{"formula": "Pb3O2I2", "space_group": "Pnma", "property": "refractive index and optical absorption", "method": {"name": "r²SCAN with spin–orbit coupling, by independent particles, with the shift that would give HSE06's gap without the coupling, and without excitons, local fields or phonons", "program": "dft", "known_error": "In our tests it missed 15 measured gaps of compounds of Tl, Pb or Bi by 0.4 eV on average, mostly too low, and eight refractive indices were 4% too high."}, "notes": ["Each transition is smeared by 0.1 eV, which limits how well an onset is placed.", "In our tests on five halides of Tl or Pb, HSE06's gap with the coupling was 0.4 to 1.0 eV narrower than the measured one.", "The remaining notes are on the crystal's structure and ground state.", "The gap in r²SCAN+rVV10 is typically 20 to 30% too narrow, by our tests.", "With spin–orbit coupling a gap in r²SCAN+rVV10 is usually too narrow, so it needn't be nearer the real one than the gap without."], "caution": "The crystal's structure or ground state is in some doubt; see the notes after the results.", "values": {"refractive_index_at_long_wavelengths": 2.49, "electronic_permittivity": 6.19, "refractive_index_at_589_nm": 2.72, "refractive_index_at_589_nm_by_polarisation": {"along a": 2.75, "along b": 2.7, "along c": 2.7}, "birefringence_at_long_wavelengths": 0.038, "birefringence_at_589_nm": 0.059, "abbe_number": null, "onset_of_direct_absorption_at_1_per_μm_eV": 2.75, "onset_above_band_gap_eV": 0.23, "onset_of_direct_absorption_at_10_per_μm_eV": 3.1, "direct_absorption_at_589_nm_per_μm": 0, "efficiency_of_an_ideal_solar_cell_0.5_μm_thick_by_direct_absorption_percent": 6.9}, "structure": {"cell": {"a": 17.883, "b": 5.954, "c": 7.481}, "sites": [["Pb", "4c", 0.0279, 0.25, 0.1505], ["Pb", "4c", 0.108, 0.25, 0.7095], ["Pb", "4c", 0.3396, 0.25, 0.5253], ["O", "8d", 0.0742, 0.5001, 0.9171], ["I", "4c", 0.2406, 0.25, 0.169], ["I", "4c", 0.4353, 0.25, 0.9078]], "relaxed_in": "r²SCAN+rVV10", "starting_structure": "a measured one from the Crystallography Open Database"}, "ground_state": {"method": "r²SCAN+rVV10", "program": "dft", "energy_above_hull_meV_per_atom": 0, "magnetic_order": "none"}, "notes_on_the_results": {"notes": ["Every transition is moved up by 0.38 eV, which without the coupling would make the least direct gap 3.06 eV, as in HSE06. The coupling narrows r²SCAN's least direct gap by 0.31 eV, to 2.36 eV, which the shift makes 2.74 eV. It narrows r²SCAN's band gap by 0.38 eV, and the same change turns the 2.90 eV in HSE06 into 2.52 eV.", "The polarisations' onsets lie close together: their spread, from where one reaches 1 per μm to where all do, is 0.06 eV.", "Up to 10 eV, the mean ε₂, smoothed by 0.1 eV, has a peak of 8.4 at 4.8 eV.", "The mean index rises by 0.2456 from 656 to 486 nm, for an Abbe number of 7.0, which doesn't count, since the crystal absorbs at or near those wavelengths.", "Sunlight (AM1.5G) offers 6.0 mA/cm² above the band gap of 2.52 eV, of which a film 500 nm thick on a mirror, with no reflection at its front, absorbs 3.4 by direct transitions. With only the radiative loss of a perfect absorber with that gap, a film's efficiency would be 6.9%.", "Without the coupling, by the same functional and shift, absorption would reach 1 per μm at 3.16 eV, which is 0.26 eV above its band gap of 2.90 eV; the spread between polarisations would be 0.33 eV; the index at 589 nm would be 2.59; the Abbe number would be 10.6; a film's efficiency would be 2.9%.", "The remaining notes are on the crystal's structure and ground state.", "The ground state's band edges weren't searched for again with spin–orbit coupling, so its gap with that may be too wide."]}, "run_times": {"this_property": ["r²SCAN single point (28 atoms, 12 k-points): 19 s on 4 vCPUs (AMD EPYC).", "r²SCAN single point (28 atoms, 60 k-points): 19 s on 16 vCPUs (AMD EPYC).", "r²SCAN single point with band energies, 2 runs (28 atoms, 12 k-points): 13 s (bands at 8 k-points) and 21 s (bands at 33 k-points) on 16 vCPUs (AMD EPYC).", "HSE06 single point with band energies (28 atoms, 12 k-points, bands at 7 k-points): 31 s on 32 vCPUs (AMD EPYC).", "r²SCAN+SOC single point with band energies (28 atoms, 12 k-points, with a search for the band edges over many further k-points): 33 s on 16 vCPUs (AMD EPYC).", "r²SCAN+SOC single point with independent-particle optics (28 atoms, 36 k-points, 288-point k-mesh for the optics, 634 bands): 13 min on 16 vCPUs (AMD EPYC).", "r²SCAN single point with independent-particle optics (28 atoms, 36 k-points, 288-point k-mesh for the optics, 317 bands): 2.5 min on 16 vCPUs (AMD EPYC).", "r²SCAN single point with independent-particle optics (28 atoms, 24 k-points, 12-point k-mesh for the optics, 317 bands, k·p interpolation between the k-points): 4.4 min on 4 vCPUs (AMD EPYC).", "Together these used 5.0 vCPU-hours."]}}